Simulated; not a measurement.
{"formula": "Li5CuF8", "space_group": "R-3m", "property": "magnetic ground state among collinear orders", "method": {"name": "r²SCAN", "program": "dft", "known_error": "On insulators without a U in our tests, it told rightly whether a magnet has a net moment or is an antiferromagnet in 124 of 135, missed measured ordered moments by 0.4 μB on average, and gave an order to 9 of 22 that really have none. Its competing phases and elements may have used any of our builds. Put on one zero, their energies agreed within 0.13 meV per atom in nine of ten, but about one magnetic run in fifty ended in another state."}, "notes": ["The moments are spins alone, and a site's is that within a sphere whose radius is about 0.4 of its atom's shortest bond.", "A label such as F2 counts that element's sites, in the structure's order."], "caution": "Some of these results are doubtful; see the notes after them.", "structure": {"cell": {"a": 5.709, "c": 14.452}, "sites": [["Li", "6c", 0, 0, 0.359], ["Li", "9d", 0.5, 0, 0.5], ["Cu", "3a", 0, 0, 0], ["F", "6c", 0, 0, 0.2338], ["F", "18h", 0.1545, 0.8455, 0.0772]], "relaxed_in": "r²SCAN", "starting_structure": "a calculated one from the Materials Project"}, "values": {"magnetic_order": "antiferromagnetic", "kind_of_order_is_decided_in_this_method": true, "net_moment_μB_per_formula_unit": 0.0, "site_moments_μB": {"Cu": [1.22, -1.22], "F2": [0.13, -0.13]}, "list_of_orders": [{"order": "the ground state's order (spins opposed in 2/3 of the Cu–Cu pairs at 5.71 Å and 2/3 at 5.84 Å)", "energy_meV_per_magnetic_atom": -4.1}, {"order": "spins opposed in 2/3 of the Cu–Cu pairs at 5.71 Å and 1/3 at 5.84 Å", "energy_meV_per_magnetic_atom": -3.1}, {"order": "spins opposed in none of the Cu–Cu pairs at 5.71 Å and all at 5.84 Å", "energy_meV_per_magnetic_atom": -3.0}, {"order": "parallel spins", "energy_meV_per_magnetic_atom": 0}]}, "ground_state": {"method": "r²SCAN", "program": "dft", "energy_above_hull_meV_per_atom": 9}, "notes_on_the_results": {"notes": ["By their coarse meshes of k-points, the list's energies can be several meV off.", "Learned potentials relaxed some other structures of this formula and put them higher, and DFT didn't calculate them, so one may still be lower.", "Spins are opposed in 2/3 of the Cu–Cu pairs at 5.71 Å and in 2/3 at 5.84 Å. The spins form alternating (012) layers, 4.1 Å apart.", "This is the lowest state found from five collinear starts. The list's distances and energies, per Cu, are from rougher runs with fewer k-points, on the structure relaxed from parallel spins. With the full k-points, and relaxed only where that promised a gain, this state lies 4.1 meV per Cu below parallel spins. Relaxing this order promised next to no gain, so its structure is the one to which the parallel start relaxed. The list leaves out the state without moments, which lies at +1142.", "Without a U, the gap in r²SCAN of a compound with moments on an open d shell can be several times too narrow."]}}